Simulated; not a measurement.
{"title": "HF splitting its H–F bond, from starts over Hf and O, on bare amorphous HfO₂", "sort": "an etchant's dissociation", "process": "chemical etching, by neutral molecules or atoms in a vacuum, with no ions, light or solvent", "equation": "the surface + HF(g) → F (on 1 Hf) + H (on 1 O)", "notation": "A star marks an atom that is bound to the rest of the solid, a dot a dangling bond, and (g) one molecule or atom in the gas.", "surface": "bare amorphous HfO₂.", "molecules": ["HF, hydrogen fluoride"], "series": [{"series": "A molecule parts over two of the surface's atoms (the proton's relay: none; the surface: bare amorphous HfO₂; the atoms to which its halves are drawn: Hf and O)", "what_changes": "the etchant", "here": "HF"}, {"series": "A molecule parts over two of the surface's atoms (the etchant: HF; the proton's relay: none; the atoms to which its halves are drawn: a cation and O)", "what_changes": "the surface and its site", "here": "bare amorphous HfO₂; Hf and O"}, {"series": "A molecule parts over two of the surface's atoms (the etchant: HF; the proton's relay: none; the surface: bare amorphous HfO₂; the atoms to which its halves are drawn: Hf and O; the earlier steps' gas: HF)", "what_changes": "the number of earlier steps on that atom", "here": "0"}], "method": {"slab": "The slab was cut from a glass that the learned potential PET-MAD-S 1.6 quenched from the melt, and that r²SCAN+rVV10 relaxed to zero stress. Its lower part is held, and carries three split water molecules. That potential placed the water, and annealed the slab, and r²SCAN+rVV10 then chose among several forms. For this record DFT relaxed all but the 49 held atoms of the slab's 93 (Hf₂₈H₆O₅₉), in a periodic cell of 11.05 by 10.82 Å at 92° (1.19 nm²) that is 27.5 Å high.", "dft": "Plane-wave PAW DFT, with a cutoff of 570 eV (around which the plane waves fade out), the Γ point alone, Gaussian smearing of 0.01 eV and a dipole correction. Each gas is one molecule in a box, at the same cutoff. Structures were converged on r²SCAN+rVV10's own forces, to 0.03 eV/Å unless a doubt says otherwise, by our optimiser, in which a learned potential only chooses the next point. Each energy is then a single point with a search for lower electronic states, magnetic ones included. The values in HSE06-D3(BJ), rev-vdW-DF2, RPBE and ωB97M-V are such single points on r²SCAN+rVV10's structures, and not those methods' own minima or saddles. RPBE has no dispersion term, so can put a state that dispersion binds, as it does a large adsorbed molecule, far too high.", "search": "Paths were searched with the potential PET-MAD (PET-MAD-S 1.6, learned from r²SCAN without spin), with D3(BJ) added. From 16 choices of reacting atoms it relaxed 80 poses with the bonds half made, tried to climb from 16 of them to saddles, and drove the bonds from 10 other starts, and found 10 paths, repeats included. The choices were of these sorts: over two bonded atoms; over two atoms that aren't bonded. One of the lowest paths was then tried in DFT. A lower path, or another reaction altogether, may exist. Any barrier between the gas and the path's start wasn't searched for in DFT. Beside those counts, a second search from 40 new starts, with another learned potential, offered DFT two further paths. DFT also relaxed an adsorbed form that an earlier search had met on this surface, for this step or another. That gave the adsorbed complex.", "zero_point_terms": "They are harmonic, from the vibrations of 12 atoms at and around the reacting bonds, with all the others held."}, "known_errors": ["This sort of step hasn't been checked against measurements. Where 17 saddles from the same search were set against experiments, mostly for small molecules on silicon and metals, r²SCAN+rVV10's energy from the gas was off by 0.38 eV on average (70% of their mean size), and too low in 16.", "In a random 44 steps with a whole barrier, a harder search from another seed moved that by a mean 0.04 eV (3%), and lowered no highest saddle by over 0.05 eV, but in two it found only a barrier 0.3 or 0.5 eV (5 or 48%) higher. Of eight with a partial or stray path, it lowered one by 1.05 eV (75% of those barriers' mean). Of 11 with no barrier, it gave a saddle in one. ", "Energies are electronic ones, extrapolated to no smearing, with no zero-point, thermal or entropy terms and no spin–orbit coupling. They hold for this slab and coverage, and the slab's size wasn't varied for this case."], "doubts": ["This is one patch of 1.2 nm² of one glass, whose sites differ from each other and from other patches'."], "reacting_bonds": {"mechanism_searched": "The molecule's F is drawn towards Hf, but may end elsewhere. Its H is drawn towards O, but may end elsewhere.", "site_and_mechanism": "over two atoms that aren't bonded", "bonds_to_break": ["F94–H95"], "pairs_that_the_search_drew_together": ["Hf79–F94", "O72–H95"]}, "outcome": "No barrier was found along this path. DFT followed it downhill to the reacted state. It starts 0.19 eV below the reactants apart, with the gas's nearest atom 2.6 Å from one of the surface's. The gas can also stay whole, as the adsorbed complex, and the barrier from that is unknown. The lowest product found is another form of F (on 1 Hf) + H (on 1 O).", "values": [{"quantity": "barrier from the path's start to its end", "definition": "No saddle was found, in r²SCAN+rVV10. The other methods didn't test that.", "eV": {"r²SCAN+rVV10": 0.0}}, {"quantity": "adsorption energy", "definition": "The energy of the adsorbed complex less that of the reactants apart. It's negative where the gas binds, before it reacts. Only places near the reacting sites were searched.", "eV": {"r²SCAN+rVV10": -0.7, "HSE06-D3(BJ)": -0.56, "rev-vdW-DF2": -0.54, "RPBE": -0.04, "ωB97M-V": -0.61}, "agreement": "The slab's 4 methods with dispersion agree on the sign, and span 0.16 eV, or 23% of r²SCAN+rVV10's value. RPBE, without dispersion, has the same sign as r²SCAN+rVV10.", "zero_point_term_to_add_eV": {"r²SCAN+rVV10": 0.07}}, {"quantity": "reaction energy", "definition": "The energy of the path's end less that of the reactants apart. It's negative where the step releases energy. The product is the minimum in which this path ends, and may not be the lowest.", "eV": {"r²SCAN+rVV10": -2.48, "HSE06-D3(BJ)": -2.36, "rev-vdW-DF2": -2.2, "RPBE": -1.76, "ωB97M-V": -2.45}, "agreement": "The slab's 4 methods with dispersion agree on the sign, and span 0.28 eV, or 11% of r²SCAN+rVV10's value. RPBE, without dispersion, has the same sign as r²SCAN+rVV10.", "zero_point_term_to_add_eV": {"r²SCAN+rVV10": 0.11}}, {"quantity": "reaction energy to the lowest product found", "definition": "The energy of the same bond's splitting, to the lowest product found, which a separate search for this surface's adsorbed forms had reached, and DFT relaxed again here. No path to that product was calculated. This case's series take this value. In it O82 is bonded to H95, Hf74 and Hf64; Hf84 is bonded to F94, O68, O81, O83, O78 and O54; F94 is bonded to Hf84; H95 is bonded to O82.", "eV": {"r²SCAN+rVV10": -2.87, "HSE06-D3(BJ)": -2.79, "rev-vdW-DF2": -2.58, "RPBE": -2.1, "ωB97M-V": -2.89}, "agreement": "The slab's 4 methods with dispersion agree on the sign, and span 0.31 eV, or 11% of r²SCAN+rVV10's value. RPBE, without dispersion, has the same sign as r²SCAN+rVV10."}], "states": {"about": "All of these are r²SCAN+rVV10's, unless a key names another method. An atom's number is its place in the cell, and a bonded neighbour is any atom within about 1.3 times the sum of the covalent radii, which at a saddle can be a mere contact. Energies count from the surface before the step, with any arriving gas far away. Stiff vibrations are the harmonic ones above 1300 cm⁻¹, of the atoms around the reacting bonds alone. A slab's gap and edges are those of the whole thin slab at its k-points, surface states and underside included, so they aren't the material's own. Where a molecule has no bound empty level, its LUMO is a state of its box. The dipole is the whole cell's, and is positive where its positive end is on top.", "in_order": [{"state": "the surface before the step", "is": "a minimum", "bonded_neighbours_Å": {"O72": "Hf55 1.97, Hf74 2.01", "Hf79": "O51 1.97, O65 2.06, O75 2.07, O78 2.09, O53 2.17, O81 2.52"}, "bader_charges_e": {"O72": -1.3, "Hf79": 2.65}, "gap_eV": {"r²SCAN+rVV10": 4.29, "HSE06-D3(BJ)": 5.35}, "band_edges_from_the_vacuum_eV": {"r²SCAN+rVV10": {"highest_filled": -7.09, "lowest_empty": -2.8}, "HSE06-D3(BJ)": {"highest_filled": -7.79, "lowest_empty": -2.43}}, "dipole_e_Å": -0.37}, {"state": "the arriving gas", "is": "a molecule of HF", "lengths_Å": {"F94–H95": 0.92}, "stiff_vibrations_per_cm": [4095], "bonded_neighbours_Å": {"F94": "H95 0.92", "H95": "F94 0.92"}, "bader_charges_e": {"F94": -0.72, "H95": 0.72}, "homo_lumo_gap_eV": {"r²SCAN+rVV10": 9.73, "HSE06-D3(BJ)": 10.74}}, {"state": "the adsorbed complex", "is": "a minimum off the path, the lowest that was found with the gas whole, which may lie at another site", "energy_eV": -0.7, "lengths_Å": {"F94–H95": 1.02, "F94–Hf62": 2.42, "H95–O63": 1.46}, "stiff_vibrations_per_cm": [2222], "bonded_neighbours_Å": {"Hf62": "O42 2.01, O61 2.02, O78 2.03, O80 2.10, O53 2.16, O54 2.28, F94 2.42", "O63": "Hf73 2.13, Hf52 2.19, Hf60 2.20", "F94": "H95 1.02, Hf62 2.42", "H95": "F94 1.02"}, "bader_charges_e": {"Hf62": 2.69, "O63": -1.38, "F94": -0.78, "H95": 0.7, "sum over the atoms from the gas": -0.07}, "gap_eV": {"r²SCAN+rVV10": 4.38, "HSE06-D3(BJ)": 5.46}, "dipole_e_Å": -0.45, "other_bonds_since_the_reactants": "Hf62–F94 formed"}, {"state": "the path's start", "is": "no minimum, but the point from which DFT's free relaxation began, as the potential's search placed it", "energy_eV": -0.19, "lengths_Å": {"F94–H95": 0.92, "Hf79–F94": 4.73, "O72–H95": 2.6}}, {"state": "the path's end", "is": "a minimum", "energy_eV": -2.48, "lengths_Å": {"F94–H95": 1.75, "Hf79–F94": 1.96, "O72–H95": 0.98}, "stiff_vibrations_per_cm": [3530], "bonded_neighbours_Å": {"O72": "H95 0.98, Hf55 2.13, Hf74 2.15", "Hf79": "F94 1.96, O51 1.99, O75 2.05, O78 2.13, O53 2.17, O65 2.22", "F94": "Hf79 1.96", "H95": "O72 0.98"}, "bader_charges_e": {"O72": -1.32, "Hf79": 2.71, "F94": -0.75, "H95": 0.64, "sum over the atoms from the gas": -0.11}, "gap_eV": {"r²SCAN+rVV10": 4.3, "HSE06-D3(BJ)": 5.38}, "dipole_e_Å": -0.33}]}, "structures": {"about": "Positions in Å of the reacting groups and the atoms that hold them, with the vacuum along +z. The minima and saddles are r²SCAN+rVV10's. The slab is periodic in its plane, so two bonded atoms may be printed a cell apart.", "the path's start": "O51 3.77 2.96 14.59; O53 -0.08 3.12 14.18; Hf55 5.05 4.18 15.82; O65 2.01 4.16 13.19; O72 4.52 2.86 17.19; Hf74 4.92 1.08 16.33; O75 1.53 1.27 15.12; O78 0.86 4.96 15.82; Hf79 1.89 3.31 15.06; O81 3.37 5.32 15.57; F94 2.49 2.96 19.74; H95 3.39 2.89 19.54", "the path's end": "O51 3.76 3.02 14.71; O53 -0.11 3.10 14.24; Hf55 5.11 4.34 15.76; O65 2.01 4.12 13.19; O72 4.71 2.96 17.32; Hf74 4.94 1.11 16.27; O75 1.51 1.16 15.04; O78 0.95 5.03 15.74; Hf79 1.84 3.18 15.20; O81 3.56 5.57 15.64; F94 2.13 3.00 17.13; H95 3.80 3.05 17.67"}, "run_times": ["search for the step's paths with the learned potential PET-MAD and D3(BJ) (95 atoms): 755 s on 16 vCPUs (AMD EPYC).", "starts for a second search with the learned potential PET-MAD and D3(BJ) (95 atoms): 207 s on 8 vCPUs (Intel Xeon).", "searches for saddles and their ends with a learned potential, and not DFT (95 atoms): 8 s on one shared H100.", "single points on a second search's paths with the learned potential PET-MAD and D3(BJ) (95 atoms): 73 s on 4 vCPUs (Intel Xeon).", "r²SCAN+rVV10 relaxation, with the learned potential PET-MAD choosing the steps, 5 runs (93 to 95 atoms): 53 to 249 s each on 16 vCPUs (AMD EPYC, AMD EPYC 9755, Intel Xeon, Intel Xeon 6975P-C).", "r²SCAN+rVV10 single point, with a search for lower electronic states, 7 runs (93 to 95 atoms): 99 to 287 s each on 16 vCPUs (AMD EPYC, AMD EPYC 9755, Intel Xeon Platinum 8259CL).", "r²SCAN+rVV10 relaxation of a molecule in the DFT code, with the learned potential PET-MAD choosing the steps (2 atoms): 11 s on 8 vCPUs (AMD EPYC).", "r²SCAN+rVV10 single point of a molecule in the DFT code, with a search for lower electronic states (2 atoms): 17 s on 8 vCPUs (AMD EPYC).", "r²SCAN+rVV10 search for saddles and their ends in the DFT code, with the learned potential PET-MAD choosing the steps (95 atoms): 184 s on 16 vCPUs (AMD EPYC).", "rev-vdW-DF2 single point, with a search for lower electronic states, 2 runs (93 to 95 atoms): 113 to 146 s each on 16 vCPUs (AMD EPYC 9755, Intel Xeon).", "RPBE single point, with a search for lower electronic states, 2 runs (93 to 95 atoms): 48 to 101 s each on 16 vCPUs (AMD EPYC, AMD EPYC 9755).", "HSE06-D3(BJ) single point, with a search for lower electronic states (95 atoms): 18 s on one H100.", "ωB97M-V single point, with a search for lower electronic states (95 atoms): 44 s on one H100.", "rev-vdW-DF2 single point of a molecule in the DFT code, with a search for lower electronic states (2 atoms): 9 s on 8 vCPUs (AMD EPYC).", "RPBE single point of a molecule in the DFT code, with a search for lower electronic states (2 atoms): 6 s on 8 vCPUs (AMD EPYC).", "HSE06-D3(BJ) single point of a molecule in the DFT code, with a search for lower electronic states (2 atoms): 12 s on 8 vCPUs (AMD EPYC).", "ωB97M-V single point of a molecule in the DFT code, with a search for lower electronic states (2 atoms): 30 s on 8 vCPUs (AMD EPYC).", "HSE06-D3(BJ) single point, with a search for lower electronic states (93 atoms): 1,433 s on 16 vCPUs (Intel Xeon).", "ωB97M-V single point, with a search for lower electronic states (93 atoms): 1,621 s on 16 vCPUs (AMD EPYC).", "rev-vdW-DF2 single points on 2 structures in the DFT code, with a search for lower electronic states (95 atoms): 191 s on 16 vCPUs (AMD EPYC 9755).", "RPBE single points on 2 structures in the DFT code, with a search for lower electronic states (95 atoms): 158 s on 16 vCPUs (AMD EPYC 9755).", "HSE06-D3(BJ) single points on 2 structures in the DFT code, with a search for lower electronic states (95 atoms): 37 s on one H100.", "ωB97M-V single points on 2 structures in the DFT code, with a search for lower electronic states (95 atoms): 92 s on one H100.", "r²SCAN+rVV10 force constants by finite differences in the DFT code, 3 runs (93 to 95 atoms): 657 to 1,437 s each on 16 vCPUs (AMD EPYC, AMD EPYC 9755, Intel Xeon 6975P-C).", "r²SCAN+rVV10 force constants by finite differences in the DFT code (2 atoms): 25 s on 8 vCPUs (AMD EPYC)."]}